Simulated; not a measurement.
{"formula": "AgIn5Te8", "space_group": "P-42m", "property": "surface energy and band edges", "of": {"face": "(1 0 3)", "termination": "2 Te, with In at 0.42 Å beneath it as cut"}, "method": {"name": "r²SCAN+rVV10 on a slab, with HSE06 for the band edges that are marked so", "program": "dft", "known_error": "In our tests on ten faces, ionisation energies were on average 0.4 eV off in HSE06 and 0.8 in r²SCAN, and up to 1.1 and 1.7 too low (MgO), and seven faces' affinities 0.3 and 0.4 eV off on average, and up to 0.9 and 1.2; the surface energy is untested."}, "notes": ["The band edges are the crystal's own, and leave out the face's states in the gap.", "The cut breaks 4.3 In–Te (2.77 to 2.86 Å) and 1.4 Ag–Te (2.78 Å) bonds per nm², for the two new faces together.", "The slab is bare and stoichiometric. A learned potential (PET-OMat) chose its cut and starting positions, from which r²SCAN+rVV10 relaxed it, with its middle held. A reconstruction may have been missed.", "The remaining notes are on the crystal's structure and ground state.", "r²SCAN+rVV10 puts Cu's and Ag's filled d levels too high, so such a compound's gap is typically 0.6 to 1.1 eV too narrow, and can close.", "With spin–orbit coupling a gap in r²SCAN+rVV10 is usually too narrow, so it needn't be nearer the real one than the gap without."], "values": {"surface_energy_J_per_m2": 0.48, "ionisation_energy_eV": 5.43, "electron_affinity_eV": 4.69, "ionisation_energy_hse06_eV": 5.68, "electron_affinity_hse06_eV": 4.58, "gap_at_face_eV": 0.45, "filled_surface_states_above_valence_top_eV": 0.28, "tensile_surface_stress_averaged_over_directions_N_per_m": 0.2, "outer_atoms_move_out_from_slab_middle_A": {"Te": {"least": -0.16, "greatest": 0.12}}}, "structure": {"cell": {"a": 6.23, "c": 12.595}, "sites": [["Ag", "1a", 0, 0, 0], ["In", "1b", 0.5, 0.5, 0.5], ["In", "4m", 0, 0.5, 0.244], ["Te", "4n", 0.2232, 0.2232, 0.3877], ["Te", "4n", 0.2727, 0.2727, 0.8883]], "relaxed_in": "r²SCAN+rVV10", "starting_structure": "a calculated one from the Materials Project", "slab": {"atoms": 70, "thickness_A": 17.4, "surface_cell": {"a": 6.23, "b": 22.54, "gamma": 90.0}}}, "ground_state": {"method": "r²SCAN+rVV10", "program": "dft", "energy_above_hull_meV_per_atom": 0, "magnetic_order": "none"}, "notes_on_the_results": {"notes": ["The values leave out spin–orbit coupling, which takes the crystal's gap from 0.74 to 0.55 eV, and can move both band edges.", "Another cut of this face gives 0.52 J/m²."]}, "run_times": {"this_property": ["The learned potential PET-OMat, first guess at the structure, which DFT may not use (14 atoms): 8 s on 4 vCPUs (AMD EPYC).", "The learned potential PET-OMat, screening and relaxations of candidate slabs, 3 runs (at most 128 atoms): from 64 s (1 face) to 8.1 min (12 faces) on 16 vCPUs, summing to 11 min.", "r²SCAN+rVV10 relaxation in a fixed cell, 9 runs (cell with vacuum): from 28 s (28 atoms, 8 k-points, 5 steps) to 8.8 min (140 atoms, 6 k-points, 8 steps) on 16 vCPUs (AMD EPYC), summing to 24 min.", "r²SCAN+rVV10 single point, 12 runs: from 16 s (28 atoms, 6 k-points, cell with vacuum) to 11 min (140 atoms, 15 k-points, cell with vacuum) on 16 vCPUs (AMD EPYC), summing to 22 min.", "r²SCAN+rVV10 single point, 3 runs: from 38 s (14 atoms, 70 k-points) to 52 s (14 atoms, 100 k-points) on 4 vCPUs (AMD EPYC), summing to 2.2 min.", "r²SCAN+rVV10 single point with band energies, 3 runs (cell with vacuum): from 88 s (42 atoms, 10 k-points, bands at 14 k-points) to 3.5 min (70 atoms, 10 k-points, bands at 10 k-points) on 16 vCPUs (AMD EPYC), summing to 6.7 min.", "r²SCAN+rVV10 single point with band energies (14 atoms, 75 k-points, bands at 1 k-point): 24 s on 4 vCPUs (AMD EPYC).", "r²SCAN+rVV10 single point with band energies (140 atoms, 15 k-points, bands at 9 k-points, cell with vacuum): 9.8 min on 32 vCPUs (AMD EPYC).", "HSE06 single point with band energies (14 atoms, 75 k-points, bands at 4 k-points): 53 s on 32 vCPUs (AMD EPYC).", "HSE06 single point (14 atoms, 75 k-points): 1.8 min on 32 vCPUs (AMD EPYC).", "HSE06 single point, 3 runs (cell with vacuum): from 76 s (28 atoms, 6 k-points) to 3.3 min (42 atoms, 3 k-points) on 16 vCPUs (AMD EPYC), summing to 6.5 min.", "Together these used 25 vCPU-hours.", "These runs were for 4 cuts of its faces together."]}}